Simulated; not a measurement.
{"formula": "SrPb", "space_group": "Cmcm", "property": "electric field gradients and quadrupole couplings", "method": {"name": "r²SCAN", "program": "dft", "known_error": "In our tests on 74 crystals, 83 quadrupole couplings of various elements lay typically 10% from the measured ones, and within 25% four times in five, though small ones can be far off."}, "notes": ["The gradients are for atoms at rest. Vzz is the tensor's principal value of largest size. A coupling is the size of eQVzz/h, for the isotope's tabulated quadrupole moment Q (Stone, IAEA, INDC(NDS)-0833, 2021).", "Spin–orbit coupling is left out, which can move the gradients at and beside Pb. In our tests it moved some heavy elements' by next to nothing, and Bi's in Bi₂Se₃ by over half.", "We haven't compared a gradient at Pb with measurement, so the known error doesn't cover it."], "caution": "Some of these results are doubtful; see the notes after them.", "structure": {"cell": {"a": 5.112, "b": 12.251, "c": 4.667}, "sites": [["Sr", "4c", 0, 0.1326, 0.25], ["Pb", "4c", 0, 0.4157, 0.25]], "relaxed_in": "r²SCAN", "starting_structure": "a measured one from the Crystallography Open Database"}, "values": {"sites": {"Sr": {"Vzz_1e21_V_per_m2": -1.84, "asymmetry": 0.43, "Vzz_axis": "along c", "isotope": "87Sr", "quadrupole_coupling_size_MHz": 13.6, "highest_NQR_line_MHz": 2.23}, "Pb": {"Vzz_1e21_V_per_m2": -47.6, "asymmetry": 0.36}}}, "ground_state": {"method": "r²SCAN", "program": "dft", "energy_above_hull_meV_per_atom": 0, "magnetic_order": "none"}, "notes_on_the_results": {"notes": ["At Pb, a coarser mesh of k-points may change the gradient by up to a quarter, or by 0.04 × 10²¹ V/m² where it is small.", "The remaining notes are on the crystal's structure and ground state.", "Only estimates put some other structures of this formula higher, so one may still be lower. They rest partly on a stored DFT result in the DFT code's r²SCAN+rVV10, shifted by a fit to the scale of the DFT code's r²SCAN, and partly on a structure that a learned potential relaxed, and DFT didn't."]}, "run_times": {"this_property": ["r²SCAN single point with electric field gradients, 2 runs (4 atoms): 7 s (2,646 k-points) and 19 s (7,056 k-points) on 16 vCPUs (AMD EPYC)."]}}